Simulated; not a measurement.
{"formula": "YMgRh2Si2", "space_group": "P-3m1", "property": "plasma frequency and Fermi velocity", "method": {"name": "r²SCAN", "program": "The DFT code and BoltzTraP2 26.3.1", "known_error": "In our tests on 28 metals, its plasma frequencies missed the measured ones by 13% in the median and were mostly too high, most of all in the magnets Fe and FeSn, at 1.7 and 2.6 times the measured."}, "notes": ["BoltzTraP2 interpolated the bands from 244 irreducible k-points. The sums over the Fermi surface are at 300 K, without spin–orbit coupling. The plasma frequency is Drude's, unscreened. All electrons are taken to have one mean free path λ, which isn't calculated. Correlations that make electrons heavier are left out."], "values": {"plasma_frequency_eV": 4.92, "rms_fermi_velocity_1e5_m_per_s": 6.43, "resistivity_times_mean_free_path_1e-16_ohm_m2": 13.5, "lowest_plasma_frequency_eV": 3.98, "highest_plasma_frequency_eV": 5.33, "resistivity_times_mean_free_path_along_best_axis_1e-16_ohm_m2": 11.9, "resistivity_times_mean_free_path_along_worst_axis_1e-16_ohm_m2": 18.4}, "structure": {"cell": {"a": 4.176, "c": 6.671}, "sites": [["Y", "1a", 0, 0, 0], ["Mg", "1b", 0, 0, 0.5], ["Rh", "2d", "1/3", "2/3", 0.3556], ["Si", "2d", "1/3", "2/3", 0.7246]], "relaxed_in": "r²SCAN", "starting_structure": "a calculated one from the Alexandria database"}, "ground_state": {"method": "r²SCAN", "program": "dft", "energy_above_hull_meV_per_atom": 80, "magnetic_order": "none"}, "notes_on_the_results": {"notes": ["The plasma frequency is 5.33 eV in the ab plane and 3.98 along c, with a root mean square of 4.92. On their own k-mesh, these sums have 0.38 states per eV and atom at the Fermi level.", "The resistivity times λ is 11.9 × 10⁻¹⁶ Ω m² in the ab plane and 18.4 along c, with a harmonic mean of 13.5."]}, "run_times": {"this_property": ["r²SCAN single point with band energies, 3 runs (6 atoms, 450 k-points): from 18 s (bands at 94 k-points) to 33 s (bands at 320 k-points) on 4 vCPUs (Intel Xeon), summing to 75 s.", "BoltzTraP2, band interpolation and Boltzmann transport, 2 runs (6 atoms): 6 s (4 bands, 94 irreducible k-points) and 6 s (5 bands, 244 irreducible k-points) on 4 vCPUs (AMD EPYC).", "Together these used 5.8 vCPU-minutes."]}}